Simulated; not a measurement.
{"formula": "CaHf2N3", "space_group": "P6_3/mmc", "property": "plasma frequency and Fermi velocity", "method": {"name": "r²SCAN", "program": "The DFT code and BoltzTraP2 26.3.1", "known_error": "In our tests on 28 metals, its plasma frequencies missed the measured ones by 13% in the median and were mostly too high, most of all in the magnets Fe and FeSn, at 1.7 and 2.6 times the measured."}, "notes": ["BoltzTraP2 interpolated the bands from 320 irreducible k-points. The sums over the Fermi surface are at 300 K, without spin–orbit coupling. The plasma frequency is Drude's, unscreened. All electrons are taken to have one mean free path λ, which isn't calculated. Correlations that make electrons heavier are left out."], "structure": {"cell": {"a": 3.238, "c": 16.481}, "sites": [["Ca", "2b", 0, 0, 0.25], ["Hf", "4f", "1/3", "2/3", 0.0812], ["N", "2a", 0, 0, 0], ["N", "4f", "1/3", "2/3", 0.6513]], "relaxed_in": "r²SCAN", "starting_structure": "a calculated one from the Alexandria database"}, "values": {"plasma_frequency_eV": 4.44, "rms_fermi_velocity_1e5_m_per_s": 7.22, "resistivity_times_mean_free_path_1e-16_ohm_m2": 18.2, "lowest_plasma_frequency_eV": 3.33, "highest_plasma_frequency_eV": 4.9, "resistivity_times_mean_free_path_along_best_axis_1e-16_ohm_m2": 14.9, "resistivity_times_mean_free_path_along_worst_axis_1e-16_ohm_m2": 33.2}, "ground_state": {"method": "r²SCAN", "program": "dft", "energy_above_hull_meV_per_atom": 18, "magnetic_order": "none"}, "notes_on_the_results": {"notes": ["The plasma frequency is 4.90 eV in the ab plane and 3.33 along c, with a root mean square of 4.44. On their own k-mesh, these sums have 0.18 states per eV and atom at the Fermi level.", "The resistivity times λ is 14.9 × 10⁻¹⁶ Ω m² in the ab plane and 33.2 along c, with a harmonic mean of 18.2.", "The remaining notes are on the crystal's structure and ground state.", "The crystal lies 18 meV per atom above another structure of this formula, one from our own calculations in space group P-3m1."]}, "run_times": {"this_property": ["r²SCAN single point with band energies (12 atoms, 432 k-points, bands at 48 k-points): 16 s on 4 vCPUs (AMD EPYC).", "r²SCAN single point with band energies, 4 runs (12 atoms, 432 k-points): from 11 s (bands at 132 k-points) to 19 s (bands at 320 k-points) on 16 vCPUs (AMD EPYC), summing to 59 s.", "BoltzTraP2, band interpolation and Boltzmann transport, 3 runs (12 atoms, 3 bands): from 5 s (48 irreducible k-points) to 6 s (320 irreducible k-points) on 4 vCPUs (AMD EPYC), summing to 17 s.", "Together these used 18 vCPU-minutes."]}}